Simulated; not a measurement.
{"formula": "Co6CuGa5", "space_group": "Immm", "property": "plasma frequency and Fermi velocity", "method": {"name": "r²SCAN", "program": "The DFT code and BoltzTraP2 26.3.1", "known_error": "In our tests on 28 metals, its plasma frequencies missed the measured ones by 13% in the median and were mostly too high, most of all in the magnets Fe and FeSn, at 1.7 and 2.6 times the measured."}, "notes": ["BoltzTraP2 interpolated the bands from 350 irreducible k-points. The sums over the Fermi surface are at 300 K, without spin–orbit coupling. The plasma frequency is Drude's, unscreened. All electrons are taken to have one mean free path λ, which isn't calculated. Correlations that make electrons heavier are left out.", "These are the figures of the magnetic order that is given, and can change much with that order.", "The remaining notes are on the crystal's structure and ground state.", "r²SCAN puts the magnetic metals Cr, Fe and Co too low in energy beside many of their compounds, so one that has been made can seem unstable, most of all where that element is among its competing phases.", "r²SCAN can give a metal moments that are too large, or that the real one lacks, and can choose the wrong order."], "values": {"plasma_frequency_eV": 2.92, "rms_fermi_velocity_1e5_m_per_s": 3.16, "resistivity_times_mean_free_path_1e-16_ohm_m2": 19.7, "lowest_plasma_frequency_eV": 2.33, "highest_plasma_frequency_eV": 3.73, "resistivity_times_mean_free_path_along_best_axis_1e-16_ohm_m2": 12.6, "resistivity_times_mean_free_path_along_worst_axis_1e-16_ohm_m2": 28.7}, "structure": {"cell": {"a": 3.958, "b": 5.92, "c": 11.909}, "sites": [["Co", "4g", 0, 0.2554, 0], ["Co", "8l", 0, 0.2474, 0.3321], ["Cu", "2b", 0, 0.5, 0.5], ["Ga", "2c", 0.5, 0.5, 0], ["Ga", "4i", 0, 0, 0.1609], ["Ga", "4j", 0.5, 0, 0.3314]], "relaxed_in": "r²SCAN", "starting_structure": "a calculated one from the Alexandria database"}, "ground_state": {"method": "r²SCAN", "program": "dft", "energy_above_hull_meV_per_atom": 41, "magnetic_order": "antiferromagnetic"}, "notes_on_the_results": {"notes": ["The plasma frequency is 3.73 eV along a, 2.51 along b and 2.33 along c, with a root mean square of 2.92. On their own k-mesh, these sums have 0.38 states per eV and atom at the Fermi level.", "The resistivity times λ is 12.6 × 10⁻¹⁶ Ω m² along a, 26.3 along b and 28.7 along c, with a harmonic mean of 19.7."]}, "run_times": {"this_property": ["r²SCAN single point with band energies, 8 runs (24 atoms, 400 k-points, spin-polarised): from 66 s (bands at 56 k-points) to 1.8 min (bands at 160 k-points) on 16 vCPUs (AMD EPYC), summing to 13 min.", "BoltzTraP2, band interpolation and Boltzmann transport, 3 runs (24 atoms): from 6 s (24 bands, 56 irreducible k-points) to 9 s (26 bands, 350 irreducible k-points) on 4 vCPUs (AMD EPYC), summing to 22 s.", "Together these used 3.4 vCPU-hours."]}}